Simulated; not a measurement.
{"formula": "La5Rh2Sb", "space_group": "I4/mcm", "property": "plasma frequency and Fermi velocity", "method": {"name": "r²SCAN", "program": "The DFT code and BoltzTraP2 26.3.1", "known_error": "In our tests on 28 metals, its plasma frequencies missed the measured ones by 13% in the median and were mostly too high, most of all in the magnets Fe and FeSn, at 1.7 and 2.6 times the measured."}, "notes": ["BoltzTraP2 interpolated the bands from 2326 irreducible k-points. The sums over the Fermi surface are at 300 K, without spin–orbit coupling. The plasma frequency is Drude's, unscreened. All electrons are taken to have one mean free path λ, which isn't calculated. Correlations that make electrons heavier are left out.", "These are the figures of the magnetic order that is given, and can change much with that order."], "caution": "The crystal's structure or ground state is in some doubt; see the notes after the results.", "structure": {"cell": {"a": 8.168, "c": 13.892}, "sites": [["La", "4c", 0, 0, 0], ["La", "16l", 0.1579, 0.6579, 0.1353], ["Rh", "8h", 0.3559, 0.8559, 0], ["Sb", "4a", 0, 0, 0.25]], "relaxed_in": "r²SCAN", "starting_structure": "a calculated one, made by putting other elements into a structure from the Materials Project or the Crystallography Open Database and relaxing it with the learned potential PET-OMat"}, "values": {"plasma_frequency_eV": 2.03, "rms_fermi_velocity_1e5_m_per_s": 2.46, "resistivity_times_mean_free_path_1e-16_ohm_m2": 32.1, "lowest_plasma_frequency_eV": 1.55, "highest_plasma_frequency_eV": 2.23, "resistivity_times_mean_free_path_along_best_axis_1e-16_ohm_m2": 27.0, "resistivity_times_mean_free_path_along_worst_axis_1e-16_ohm_m2": 51.4, "spin_polarisation_of_current_percent": -10}, "ground_state": {"method": "r²SCAN", "program": "dft", "energy_above_hull_meV_per_atom": 34, "magnetic_order": "ferromagnetic", "kind_of_order_is_decided_in_this_method": false}, "notes_on_the_results": {"notes": ["The plasma frequency is 2.23 eV in the ab plane and 1.55 along c, with a root mean square of 2.03.", "The resistivity times λ is 27.0 × 10⁻¹⁶ Ω m² in the ab plane and 51.4 along c, with a harmonic mean of 32.1.", "The mean plasma frequency is 1.36 eV for the majority spin and 1.51 eV for the minority spin, which add in squares. In these sums the two spins have 0.30 and 0.45 states per eV and atom, with root-mean-square velocities of 2.61 and 2.36 × 10⁵ m/s. With one relaxation time, the current's spin polarisation is 10%, in favour of the minority spin.", "The remaining notes are on the crystal's structure and ground state.", "The magnetic order is undecided, since the lowest states are too close to rank with confidence. DFT often gives a metal weak moments that the real one lacks, so this one's may not be real."]}, "run_times": {"this_property": ["r²SCAN single point with band energies, 16 runs (16 atoms, 200 k-points, spin-polarised): from 45 s (bands at 27 k-points) to 10 min (bands at 320 k-points) on 16 vCPUs, summing to 44 min.", "BoltzTraP2, band interpolation and Boltzmann transport, 6 runs (16 atoms): from 7 s (20 bands, 27 irreducible k-points) to 67 s (22 bands, 2,326 irreducible k-points) on 4 vCPUs (AMD EPYC), summing to 1.9 min.", "Together these used 12 vCPU-hours."]}}